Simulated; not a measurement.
{"formula": "V4Rh5In", "space_group": "P4/mmm", "property": "plasma frequency and Fermi velocity", "method": {"name": "r²SCAN", "program": "The DFT code and BoltzTraP2 26.3.1", "known_error": "In our tests on 28 metals, its plasma frequencies missed the measured ones by 13% in the median and were mostly too high, most of all in the magnets Fe and FeSn, at 1.7 and 2.6 times the measured."}, "notes": ["BoltzTraP2 interpolated the bands from 387 irreducible k-points. The sums over the Fermi surface are at 300 K, without spin–orbit coupling. The plasma frequency is Drude's, unscreened. All electrons are taken to have one mean free path λ, which isn't calculated. Correlations that make electrons heavier are left out.", "These are the figures of the magnetic order that is given, and can change much with that order.", "The remaining notes are on the crystal's structure and ground state.", "r²SCAN can give a metal moments that are too large, or that the real one lacks, and can choose the wrong order."], "caution": "The crystal's structure or ground state is in some doubt; see the notes after the results.", "values": {"plasma_frequency_eV": 4.02, "rms_fermi_velocity_1e5_m_per_s": 3.6, "resistivity_times_mean_free_path_1e-16_ohm_m2": 11.8, "lowest_plasma_frequency_eV": 2.92, "highest_plasma_frequency_eV": 4.47, "resistivity_times_mean_free_path_along_best_axis_1e-16_ohm_m2": 9.95, "resistivity_times_mean_free_path_along_worst_axis_1e-16_ohm_m2": 18.9}, "structure": {"cell": {"a": 2.815, "c": 17.939}, "sites": [["V", "2g", 0, 0, 0.0983], ["V", "2g", 0, 0, 0.2947], ["Rh", "1c", 0.5, 0.5, 0], ["Rh", "2h", 0.5, 0.5, 0.1948], ["Rh", "2h", 0.5, 0.5, 0.3859], ["In", "1b", 0, 0, 0.5]], "relaxed_in": "r²SCAN", "starting_structure": "a calculated one from the Alexandria database"}, "ground_state": {"method": "r²SCAN", "program": "dft", "energy_above_hull_meV_per_atom": 49, "magnetic_order": "antiferromagnetic", "kind_of_order_is_decided_in_this_method": false}, "notes_on_the_results": {"notes": ["The plasma frequency is 4.47 eV in the ab plane and 2.92 along c, with a root mean square of 4.02. On their own k-mesh, these sums have 0.68 states per eV and atom at the Fermi level.", "The resistivity times λ is 9.95 × 10⁻¹⁶ Ω m² in the ab plane and 18.9 along c, with a harmonic mean of 11.8.", "The remaining notes are on the crystal's structure and ground state.", "The magnetic order is undecided, since the lowest states are too close to rank with confidence."]}, "run_times": {"this_property": ["r²SCAN single point with band energies, 5 runs (10 atoms, 1,024 k-points, spin-polarised): from 28 s (bands at 70 k-points) to 62 s (bands at 387 k-points) on 16 vCPUs (AMD EPYC), summing to 3.8 min.", "BoltzTraP2, band interpolation and Boltzmann transport, 3 runs (10 atoms): from 10 s (26 bands, 70 irreducible k-points) to 14 s (28 bands, 387 irreducible k-points) on 4 vCPUs (AMD EPYC), summing to 37 s.", "Together these used 64 vCPU-minutes."]}}